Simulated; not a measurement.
{"formula": "HfPtSi2", "space_group": "Cmcm", "property": "Bader charges", "method": {"name": "r²SCAN, with Bader's analysis of the density", "program": "our DFT code", "known_error": "In our tests on over 100 crystals, our DFT code's and VASP's mean charges of an element differed by 0.01 e in the median, and by about 0.3 e at most, in perchlorates, where our DFT code's match a calculation with all the electrons."}, "notes": ["Sites are numbered by element in the order of the structure's list, and are given only where an element's atoms differ by 0.05 e or more.", "A Bader charge is not an oxidation state: in a salt it's usually smaller, and in an alloy it also counts how the atoms share the space.", "Our own script averages the atoms' charges, and gives any maximum of the density on a bond between two like atoms of a non-metal or metalloid to those atoms.", "Electrons between the atoms, as in an electride, count as an atom's unless the density has a maximum there.", "The values leave out spin–orbit coupling."], "values": {"mean_charges_e": {"Hf": 1.63, "Pt": -2.41, "Si": 0.39}, "charges_of_unlike_sites_e": {"Si1": -0.58, "Si2": 1.36}, "mean_basin_volumes_Å3": {"Hf": 14.2, "Pt": 25.0, "Si": 12.7}}, "structure": {"cell": {"a": 3.705, "b": 17.895, "c": 3.894}, "sites": [["Hf", "4c", 0, 0.0795, 0.25], ["Pt", "4c", 0, 0.3335, 0.25], ["Si", "4c", 0, 0.4642, 0.25], ["Si", "4c", 0, 0.7467, 0.25]], "relaxed_in": "r²SCAN", "starting_structure": "a calculated one from the Alexandria database"}, "ground_state": {"method": "r²SCAN", "program": "our DFT code", "energy_above_hull_meV_per_atom": 94, "magnetic_order": "none"}, "run_times": {"this_property": ["Our DFT code, r²SCAN single point with Bader charges (8 atoms, 720 k-points): 50 s on 4 vCPUs (Intel Xeon)."]}}